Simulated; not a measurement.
{"material": "amorphous Sc₀.₇Si₀.₃O₁.₆₅ on Si", "family": "amorphous insulators on silicon, germanium and other cubic channels", "design": {"channel": "Si", "host": "Sc", "guest": "Si", "share": 0.3, "nitrogen": 0}, "what": "one periodic stack of amorphous Sc₀.₇Si₀.₃O₁.₆₅ and Si(001), with two interfaces", "formula": "Sc32O92Si102", "method": "A stack is periodic, with two abrupt interfaces on Si(001), and has no native oxide, interlayer, hydrogen or fixed charge. The insulator has just enough extra anions to take the electrons of the faces' cut bonds. The insulator was melted and quenched between the faces by the learned potential PET-MAD, with every mass set to 25 u, under restraints that keep the channel whole, its back bonds free of anions, the anions apart and the film unpolarised. Then r²SCAN relaxed it for up to about eight steps at one k-point, with the channel's inner planes held, and lined up the two sides by the potentials at their atoms. The insulator's edges are medians over 6 cells of the glass alone, which PET-MAD quenched and r²SCAN relaxed. They are from PBE0 with 1/ε∞ of exact exchange, in one snapshot of PET-MAD's zero-point and 300 K vibrations. The channel's edges are HSE06's at r²SCAN's lattice, with the valence edge raised as spin–orbit coupling raises r²SCAN's. The code is our DFT code, but for the channel's lattice and spin–orbit shift and the glass's ε∞, which are VASP's.", "check_against_measurements": {"summary": "This method failed its check, against internal photoemission from one group on 12 channels and photoemission from seven groups on silicon. Between channels, a change in the insulator's conduction edge over the channel's valence edge was 0.68 eV off (root mean square), where 0.5 was allowed and predicting no change gives 0.70. A change of insulator was 0.69 eV off for electrons, against 0.64, and 0.87 for holes, against 0.92. Without silica, both were about twice as far off as predicting no change. Against internal photoemission, the conduction edges of insulators other than silica lay 0.5 eV too low on silicon, on average, and 0.5 eV too high on germanium. Barriers for holes were 0.7 eV too high on average, and Al₂O₃'s and HfO₂'s on silicon 0.9 to 2.3 eV too high. Nine of the alloy channels weren't compared, SiGe among them. The channel's gap, which the barrier for electrons subtracts, is unchecked, as are the density, the permittivity and the bonds.", "properties": {}}, "caveats": ["The potential feels no long-range field, and it sets where the ions near the interface end up, and so the interface's dipole. Melting eight pairs again in r²SCAN moved their mean barriers by up to 0.7 eV, and the standard errors leave that out.", "A stack has a gap if r²SCAN gives it over 0.3 eV at its one k-point. The others are averaged in, and the mean is unsound if they are the majority.", "By our own rule, a cell is partly crystallised if its cations' strongest Bragg peak is over half a perfect crystal's. Glassy ones have 0.15 to 0.4 of it, and some lie between.", "The hybrid's gaps of these glasses can miss those of real films by about 2 eV either way. Silica's is 9.9 eV against a measured 8.9 (Afanas'ev and Stesmans, 2000)."], "against_photoemission": "This very pair wasn't compared. In the check's Sc₂O₃ on Si, the insulator's conduction edge over the channel's valence edge is 0.33 eV below one group's measured value, and the barrier for holes is 0.51 eV above what follows from that group's gap of the insulator. This design may miss by another amount.", "this_stack": {"electron_barrier_ev": 2.528, "hole_barrier_ev": 3.193, "r2scan_gap_at_one_k_point_ev": 0.372}, "mean_of_all_stacks": {"electron_barrier_ev": 2.138, "hole_barrier_ev": 3.585, "percent_with_a_gap": 100.0}, "partly_crystallised": false, "strongest_bragg_peak_of_the_cations": 0.218, "mean_atom_of_the_channel_faces": {"bonds_to_insulator_anions": 1.875, "bonds_to_insulator_cations": 0.0, "bonds_along_the_face": 0.125, "share_with_under_four_bonds": 0.0}, "largest_force_left_ev_angstrom": 0.085, "quench_ps": 14.1, "structure_from_learned_potential": {"lattice_angstrom": [[10.88, 0.0, 0.0], [0.0, 10.88, 0.0], [0.0, 0.0, 32.567]], "sites_fractional": [["Si", 0.9717, 0.9606, 0.4179], ["Si", 0.2675, 0.2702, 0.4179], ["Si", 0.0058, 0.5108, 0.4238], ["Si", 0.2124, 0.7235, 0.4175], ["Si", 0.519, 0.0184, 0.4157], ["Si", 0.7182, 0.2348, 0.4197], ["Si", 0.4745, 0.4757, 0.4129], ["Si", 0.8064, 0.8035, 0.4203], ["Si", 0.1192, 0.3765, 0.3778], ["Si", 0.3729, 0.1253, 0.3752], ["Si", 0.1172, 0.8689, 0.3737], ["Si", 0.3666, 0.6259, 0.3759], ["Si", 0.6209, 0.3711, 0.3732], ["Si", 0.8747, 0.1256, 0.3806], ["Si", 0.6352, 0.8748, 0.3779], ["Si", 0.8724, 0.6272, 0.3796], ["Si", 0.9982, 0.248, 0.3362], ["Si", 0.2475, 0.9978, 0.3348], ["Si", 0.9944, 0.7434, 0.3333], ["Si", 0.2451, 0.4984, 0.3342], ["Si", 0.4967, 0.2468, 0.3324], ["Si", 0.7532, 0.0029, 0.3351], ["Si", 0.5021, 0.7504, 0.3363], ["Si", 0.7495, 0.5027, 0.3355], ["Si", 0.125, 0.125, 0.2923], ["Si", 0.375, 0.375, 0.2923], ["Si", 0.125, 0.625, 0.2923], ["Si", 0.375, 0.875, 0.2923], ["Si", 0.625, 0.125, 0.2923], ["Si", 0.875, 0.375, 0.2923], ["Si", 0.625, 0.625, 0.2923], ["Si", 0.875, 0.875, 0.2923], ["Si", 0.0, 0.0, 0.2505], ["Si", 0.25, 0.25, 0.2505], ["Si", 0.0, 0.5, 0.2505], ["Si", 0.25, 0.75, 0.2505], ["Si", 0.5, 0.0, 0.2505], ["Si", 0.75, 0.25, 0.2505], ["Si", 0.5, 0.5, 0.2505], ["Si", 0.75, 0.75, 0.2505], ["Si", 0.125, 0.375, 0.2088], ["Si", 0.375, 0.125, 0.2088], ["Si", 0.125, 0.875, 0.2088], ["Si", 0.375, 0.625, 0.2088], ["Si", 0.625, 0.375, 0.2088], ["Si", 0.875, 0.125, 0.2088], ["Si", 0.625, 0.875, 0.2088], ["Si", 0.875, 0.625, 0.2088], ["Si", 0.0, 0.25, 0.167], ["Si", 0.25, 0.0, 0.167], ["Si", 0.0, 0.75, 0.167], ["Si", 0.25, 0.5, 0.167], ["Si", 0.5, 0.25, 0.167], ["Si", 0.75, 0.0, 0.167], ["Si", 0.5, 0.75, 0.167], ["Si", 0.75, 0.5, 0.167], ["Si", 0.125, 0.125, 0.1253], ["Si", 0.375, 0.375, 0.1253], ["Si", 0.125, 0.625, 0.1253], ["Si", 0.375, 0.875, 0.1253], ["Si", 0.625, 0.125, 0.1253], ["Si", 0.875, 0.375, 0.1253], ["Si", 0.625, 0.625, 0.1253], ["Si", 0.875, 0.875, 0.1253], ["Si", 0.9993, 0.9999, 0.0833], ["Si", 0.2473, 0.255, 0.0827], ["Si", 0.9949, 0.4997, 0.0829], ["Si", 0.2572, 0.7475, 0.0834], ["Si", 0.4989, 0.9993, 0.0826], ["Si", 0.7536, 0.2512, 0.0811], ["Si", 0.5036, 0.4958, 0.0817], ["Si", 0.7506, 0.7537, 0.0831], ["Si", 0.1131, 0.372, 0.0398], ["Si", 0.3754, 0.1307, 0.0419], ["Si", 0.1369, 0.8824, 0.0443], ["Si", 0.3756, 0.6166, 0.0397], ["Si", 0.6362, 0.3814, 0.0367], ["Si", 0.8783, 0.1223, 0.0388], ["Si", 0.6269, 0.8758, 0.0397], ["Si", 0.8785, 0.6338, 0.041], ["Si", 0.0137, 0.2278, 0.9933], ["Si", 0.2322, 0.0274, 0.9994], ["Si", 0.032, 0.7432, 0.0039], ["Si", 0.2168, 0.5169, 0.9996], ["Si", 0.5218, 0.2313, 0.0002], ["Si", 0.7329, 0.0193, 0.9966], ["Si", 0.5186, 0.7302, 0.9999], ["Si", 0.7419, 0.5373, 0.9942], ["O", 0.9386, 0.6974, 0.8163], ["O", 0.7152, 0.7625, 0.6652], ["O", 0.8495, 0.628, 0.7449], ["O", 0.0753, 0.3259, 0.7225], ["Si", 0.9327, 0.7401, 0.7682], ["O", 0.0109, 0.4126, 0.5922], ["Sc", 0.8096, 0.7179, 0.5252], ["Sc", 0.9001, 0.8885, 0.9194], ["O", 0.664, 0.6766, 0.7945], ["Sc", 0.1298, 0.1086, 0.5003], ["Sc", 0.6359, 0.1432, 0.9158], ["O", 0.8689, 0.3787, 0.6933], ["Sc", 0.5175, 0.5453, 0.6665], ["O", 0.214, 0.9977, 0.6502], ["O", 0.9808, 0.4708, 0.7918], ["O", 0.3029, 0.187, 0.6965], ["O", 0.7363, 0.0408, 0.6586], ["O", 0.3074, 0.9665, 0.8623], ["O", 0.6222, 0.6254, 0.9802], ["O", 0.8491, 0.4976, 0.8733], ["O", 0.7686, 0.9908, 0.9488], ["O", 0.629, 0.1291, 0.9847], ["O", 0.779, 0.1556, 0.8796], ["O", 0.2899, 0.2976, 0.7971], ["Sc", 0.789, 0.2074, 0.8185], ["O", 0.9861, 0.7024, 0.5405], ["O", 0.5109, 0.9191, 0.8126], ["Sc", 0.3593, 0.3557, 0.9191], ["O", 0.0268, 0.583, 0.9156], ["Si", 0.3247, 0.0428, 0.6812], ["Sc", 0.9927, 0.0165, 0.7576], ["Si", 0.8709, 0.0933, 0.6543], ["O", 0.3877, 0.5522, 0.91], ["Sc", 0.2301, 0.3608, 0.6822], ["O", 0.1988, 0.4753, 0.556], ["O", 0.1121, 0.617, 0.4296], ["O", 0.8786, 0.2072, 0.6225], ["O", 0.5972, 0.5602, 0.8634], ["O", 0.5447, 0.5412, 0.4507], ["O", 0.313, 0.9763, 0.7265], ["O", 0.0338, 0.9805, 0.4624], ["O", 0.2891, 0.9831, 0.9567], ["Sc", 0.6875, 0.7316, 0.7373], ["Si", 0.1799, 0.6681, 0.662], ["O", 0.1953, 0.5075, 0.7586], ["O", 0.1005, 0.8976, 0.7907], ["Sc", 0.3376, 0.5971, 0.5664], ["O", 0.4752, 0.7851, 0.8712], ["O", 0.5367, 0.6441, 0.7169], ["O", 0.9038, 0.6076, 0.6273], ["O", 0.9488, 0.2708, 0.9514], ["Sc", 0.1495, 0.8741, 0.8475], ["O", 0.1147, 0.5401, 0.6768], ["Sc", 0.4965, 0.6845, 0.817], ["O", 0.475, 0.5766, 0.6091], ["O", 0.4557, 0.3596, 0.857], ["O", 0.9599, 0.2665, 0.8454], ["O", 0.5312, 0.7403, 0.5001], ["Sc", 0.2066, 0.069, 0.911], ["Si", 0.935, 0.2718, 0.7194], ["O", 0.1372, 0.2252, 0.5572], ["O", 0.2054, 0.2118, 0.4572], ["O", 0.7044, 0.5684, 0.5121], ["O", 0.4607, 0.9585, 0.4549], ["Si", 0.1508, 0.3548, 0.5814], ["Sc", 0.6285, 0.5267, 0.574], ["Sc", 0.0151, 0.5163, 0.7289], ["Sc", 0.9748, 0.1356, 0.5702], ["Sc", 0.809, 0.5525, 0.8144], ["O", 0.6082, 0.9129, 0.7375], ["O", 0.4674, 0.7804, 0.9574], ["O", 0.7094, 0.0631, 0.7942], ["Sc", 0.8713, 0.3129, 0.8973], ["O", 0.484, 0.5218, 0.5308], ["O", 0.8646, 0.8645, 0.7557], ["O", 0.1798, 0.7016, 0.8572], ["O", 0.9499, 0.4614, 0.4659], ["O", 0.073, 0.9339, 0.7105], ["Sc", 0.077, 0.299, 0.7995], ["O", 0.8138, 0.5162, 0.9507], ["O", 0.3819, 0.4558, 0.6932], ["O", 0.7235, 0.6968, 0.584], ["O", 0.9218, 0.2133, 0.5201], ["O", 0.4863, 0.1159, 0.7673], ["O", 0.5301, 0.0313, 0.8866], ["Sc", 0.1227, 0.8446, 0.5187], ["Sc", 0.2016, 0.5799, 0.9021], ["Sc", 0.3564, 0.5813, 0.7416], ["O", 0.4729, 0.2634, 0.9547], ["O", 0.7964, 0.7803, 0.4692], ["O", 0.0322, 0.985, 0.5452], ["Sc", 0.31, 0.1477, 0.7599], ["O", 0.0529, 0.9627, 0.8903], ["O", 0.067, 0.6976, 0.7499], ["Si", 0.5812, 0.0078, 0.7776], ["O", 0.9769, 0.823, 0.9671], ["O", 0.3369, 0.7315, 0.7806], ["O", 0.2765, 0.7124, 0.6965], ["O", 0.2201, 0.636, 0.6154], ["Sc", 0.8516, 0.4024, 0.6253], ["O", 0.2206, 0.3331, 0.6242], ["O", 0.6536, 0.3383, 0.9013], ["O", 0.8235, 0.7271, 0.9049], ["O", 0.425, 0.5118, 0.7978], ["O", 0.1255, 0.1335, 0.7759], ["O", 0.4543, 0.0089, 0.6606], ["O", 0.62, 0.124, 0.427], ["Si", 0.5615, 0.5978, 0.4961], ["O", 0.6934, 0.3753, 0.8217], ["Si", 0.7653, 0.6634, 0.6316], ["O", 0.741, 0.3036, 0.4619], ["Sc", 0.8399, 0.3658, 0.5071], ["O", 0.9281, 0.1339, 0.699], ["Sc", 0.6086, 0.9322, 0.6757], ["O", 0.2729, 0.7472, 0.54], ["O", 0.1236, 0.1257, 0.9809], ["O", 0.6942, 0.5269, 0.6403], ["Sc", 0.2184, 0.8293, 0.7459], ["Si", 0.0863, 0.9278, 0.6615], ["O", 0.2486, 0.7841, 0.4603], ["O", 0.1351, 0.6411, 0.9887], ["O", 0.3738, 0.3741, 0.4288], ["O", 0.2505, 0.9801, 0.5109], ["Sc", 0.5247, 0.6607, 0.9147], ["Sc", 0.3814, 0.8538, 0.4963], ["O", 0.7621, 0.401, 0.5705], ["Si", 0.348, 0.4085, 0.8235], ["Si", 0.4556, 0.9321, 0.8602], ["Sc", 0.0529, 0.5993, 0.5865], ["O", 0.0843, 0.7821, 0.6504], ["O", 0.2371, 0.4492, 0.956], ["O", 0.9726, 0.9943, 0.6365], ["O", 0.2494, 0.2331, 0.8992], ["Sc", 0.1218, 0.5944, 0.808], ["O", 0.8999, 0.2323, 0.7663], ["Si", 0.881, 0.5915, 0.9114], ["Si", 0.6036, 0.4103, 0.861], ["O", 0.2256, 0.4656, 0.8477]]}, "structure_after_r2scan": {"lattice_angstrom": [[10.88, 0.0, 0.0], [0.0, 10.88, 0.0], [0.0, 0.0, 32.567]], "sites_fractional": [["Si", 0.9713, 0.9595, 0.4188], ["Si", 0.2691, 0.2731, 0.4191], ["Si", 0.0095, 0.5135, 0.4245], ["Si", 0.2143, 0.7256, 0.4175], ["Si", 0.5206, 0.0201, 0.4184], ["Si", 0.7196, 0.2357, 0.4202], ["Si", 0.4742, 0.4781, 0.414], ["Si", 0.8066, 0.8053, 0.4208], ["Si", 0.12, 0.3771, 0.3774], ["Si", 0.3732, 0.1254, 0.376], ["Si", 0.1173, 0.8716, 0.3744], ["Si", 0.3673, 0.627, 0.3762], ["Si", 0.6213, 0.3731, 0.3744], ["Si", 0.8753, 0.1248, 0.3814], ["Si", 0.6344, 0.8743, 0.3782], ["Si", 0.8714, 0.6285, 0.3795], ["Si", 0.9978, 0.2476, 0.3367], ["Si", 0.2482, 0.9983, 0.3352], ["Si", 0.9958, 0.7445, 0.334], ["Si", 0.2461, 0.4992, 0.3347], ["Si", 0.4976, 0.2477, 0.3337], ["Si", 0.7529, 0.003, 0.3358], ["Si", 0.5018, 0.751, 0.3365], ["Si", 0.7498, 0.5022, 0.3359], ["Si", 0.125, 0.125, 0.2923], ["Si", 0.375, 0.375, 0.2923], ["Si", 0.125, 0.625, 0.2923], ["Si", 0.375, 0.875, 0.2923], ["Si", 0.625, 0.125, 0.2923], ["Si", 0.875, 0.375, 0.2923], ["Si", 0.625, 0.625, 0.2923], ["Si", 0.875, 0.875, 0.2923], ["Si", 0.0, 0.0, 0.2505], ["Si", 0.25, 0.25, 0.2505], ["Si", 0.0, 0.5, 0.2505], ["Si", 0.25, 0.75, 0.2505], ["Si", 0.5, 0.0, 0.2505], ["Si", 0.75, 0.25, 0.2505], ["Si", 0.5, 0.5, 0.2505], ["Si", 0.75, 0.75, 0.2505], ["Si", 0.125, 0.375, 0.2088], ["Si", 0.375, 0.125, 0.2088], ["Si", 0.125, 0.875, 0.2088], ["Si", 0.375, 0.625, 0.2088], ["Si", 0.625, 0.375, 0.2088], ["Si", 0.875, 0.125, 0.2088], ["Si", 0.625, 0.875, 0.2088], ["Si", 0.875, 0.625, 0.2088], ["Si", 0.0, 0.25, 0.167], ["Si", 0.25, 0.0, 0.167], ["Si", 0.0, 0.75, 0.167], ["Si", 0.25, 0.5, 0.167], ["Si", 0.5, 0.25, 0.167], ["Si", 0.75, 0.0, 0.167], ["Si", 0.5, 0.75, 0.167], ["Si", 0.75, 0.5, 0.167], ["Si", 0.125, 0.125, 0.1253], ["Si", 0.375, 0.375, 0.1253], ["Si", 0.125, 0.625, 0.1253], ["Si", 0.375, 0.875, 0.1253], ["Si", 0.625, 0.125, 0.1253], ["Si", 0.875, 0.375, 0.1253], ["Si", 0.625, 0.625, 0.1253], ["Si", 0.875, 0.875, 0.1253], ["Si", 0.0, 0.9992, 0.0839], ["Si", 0.2473, 0.2543, 0.0831], ["Si", 0.9954, 0.4989, 0.0832], ["Si", 0.2573, 0.7466, 0.0839], ["Si", 0.4992, 0.9986, 0.083], ["Si", 0.7536, 0.2501, 0.0816], ["Si", 0.5042, 0.4953, 0.0822], ["Si", 0.7508, 0.7528, 0.0835], ["Si", 0.1124, 0.3701, 0.0403], ["Si", 0.3751, 0.1292, 0.0425], ["Si", 0.1363, 0.8808, 0.0452], ["Si", 0.3745, 0.6146, 0.0405], ["Si", 0.6361, 0.3796, 0.0373], ["Si", 0.8778, 0.1203, 0.0397], ["Si", 0.6255, 0.8737, 0.0403], ["Si", 0.8783, 0.6324, 0.0414], ["Si", 0.013, 0.2251, 0.9947], ["Si", 0.2316, 0.0252, 0.001], ["Si", 0.0322, 0.7417, 0.005], ["Si", 0.2165, 0.5146, 0.0008], ["Si", 0.5222, 0.2293, 0.0015], ["Si", 0.7328, 0.0168, 0.9983], ["Si", 0.5166, 0.7276, 0.0014], ["Si", 0.7407, 0.5351, 0.9958], ["O", 0.9424, 0.6904, 0.8166], ["O", 0.7205, 0.7542, 0.6661], ["O", 0.8538, 0.6218, 0.7455], ["O", 0.0804, 0.3183, 0.7238], ["Si", 0.9374, 0.7337, 0.7687], ["O", 0.0193, 0.408, 0.5928], ["Sc", 0.8081, 0.7201, 0.5257], ["Sc", 0.9009, 0.8862, 0.9203], ["O", 0.6673, 0.6658, 0.7952], ["Sc", 0.1241, 0.1125, 0.5], ["Sc", 0.6387, 0.1368, 0.9171], ["O", 0.8755, 0.3753, 0.6942], ["Sc", 0.5214, 0.5442, 0.6662], ["O", 0.2197, 0.9901, 0.651], ["O", 0.9862, 0.465, 0.7924], ["O", 0.3065, 0.1806, 0.6974], ["O", 0.7419, 0.0328, 0.6588], ["O", 0.3108, 0.9597, 0.8625], ["O", 0.6207, 0.6228, 0.9824], ["O", 0.849, 0.4942, 0.8742], ["O", 0.7688, 0.9887, 0.9503], ["O", 0.6295, 0.1268, 0.9867], ["O", 0.7809, 0.1511, 0.8803], ["O", 0.2923, 0.2906, 0.7982], ["Sc", 0.7912, 0.2015, 0.8193], ["O", 0.9837, 0.7014, 0.5404], ["O", 0.5158, 0.9119, 0.8132], ["Sc", 0.3583, 0.3508, 0.9202], ["O", 0.0259, 0.5743, 0.9179], ["Si", 0.3293, 0.0369, 0.6822], ["Sc", 0.9947, 0.0098, 0.7581], ["Si", 0.8754, 0.0884, 0.6547], ["O", 0.3854, 0.5481, 0.9111], ["Sc", 0.2356, 0.3565, 0.6828], ["O", 0.2054, 0.4739, 0.5563], ["O", 0.1148, 0.6191, 0.4304], ["O", 0.8819, 0.2034, 0.6232], ["O", 0.5958, 0.5538, 0.8654], ["O", 0.5416, 0.5486, 0.4514], ["O", 0.3161, 0.9705, 0.7274], ["O", 0.0313, 0.9759, 0.4642], ["O", 0.2868, 0.9776, 0.9584], ["Sc", 0.6917, 0.7245, 0.7383], ["Si", 0.183, 0.6617, 0.6623], ["O", 0.2004, 0.5007, 0.7587], ["O", 0.1028, 0.8895, 0.7911], ["Sc", 0.3427, 0.6013, 0.5661], ["O", 0.4773, 0.7791, 0.8718], ["O", 0.5403, 0.6396, 0.7174], ["O", 0.9097, 0.6017, 0.6269], ["O", 0.9483, 0.2658, 0.9524], ["Sc", 0.1511, 0.8679, 0.8481], ["O", 0.1204, 0.5331, 0.6776], ["Sc", 0.5003, 0.6759, 0.8185], ["O", 0.4812, 0.5815, 0.6089], ["O", 0.4572, 0.3532, 0.8583], ["O", 0.9611, 0.2632, 0.846], ["O", 0.5222, 0.7377, 0.5059], ["Sc", 0.2101, 0.0602, 0.9114], ["Si", 0.9393, 0.2665, 0.7201], ["O", 0.1459, 0.2214, 0.5586], ["O", 0.203, 0.2159, 0.4578], ["O", 0.7026, 0.5711, 0.5129], ["O", 0.466, 0.9612, 0.4584], ["Si", 0.1597, 0.3524, 0.5818], ["Sc", 0.6322, 0.5224, 0.5737], ["Sc", 0.019, 0.51, 0.7292], ["Sc", 0.9797, 0.1379, 0.5709], ["Sc", 0.8149, 0.5452, 0.8147], ["O", 0.6128, 0.9072, 0.7381], ["O", 0.4647, 0.7751, 0.9585], ["O", 0.7138, 0.0554, 0.7951], ["Sc", 0.8722, 0.3091, 0.8981], ["O", 0.4856, 0.5142, 0.5316], ["O", 0.8689, 0.8582, 0.7568], ["O", 0.1796, 0.6953, 0.8582], ["O", 0.955, 0.4657, 0.467], ["O", 0.077, 0.9297, 0.7113], ["Sc", 0.0791, 0.2917, 0.8001], ["O", 0.8099, 0.5131, 0.9517], ["O", 0.3874, 0.4522, 0.6931], ["O", 0.7276, 0.6939, 0.5847], ["O", 0.937, 0.2146, 0.519], ["O", 0.4892, 0.1093, 0.7686], ["O", 0.5329, 0.0243, 0.8875], ["Sc", 0.1164, 0.8482, 0.5181], ["Sc", 0.2008, 0.5736, 0.9029], ["Sc", 0.3614, 0.5749, 0.742], ["O", 0.4728, 0.2599, 0.9558], ["O", 0.793, 0.7823, 0.4697], ["O", 0.0272, 0.985, 0.5467], ["Sc", 0.3123, 0.1406, 0.761], ["O", 0.0564, 0.9554, 0.8914], ["O", 0.0709, 0.6903, 0.7503], ["Si", 0.5853, 0.0012, 0.7782], ["O", 0.9788, 0.8218, 0.9678], ["O", 0.3379, 0.7235, 0.7819], ["O", 0.2796, 0.706, 0.6971], ["O", 0.2236, 0.6317, 0.6158], ["Sc", 0.8583, 0.4005, 0.625], ["O", 0.2307, 0.3325, 0.6246], ["O", 0.6553, 0.3328, 0.903], ["O", 0.826, 0.7236, 0.9063], ["O", 0.4279, 0.5042, 0.7987], ["O", 0.1282, 0.1248, 0.7778], ["O", 0.46, 0.0034, 0.6623], ["O", 0.6204, 0.1264, 0.4288], ["Si", 0.5585, 0.5979, 0.4976], ["O", 0.6955, 0.3684, 0.8236], ["Si", 0.771, 0.6575, 0.6316], ["O", 0.7463, 0.3033, 0.4626], ["Sc", 0.8481, 0.3648, 0.5069], ["O", 0.9298, 0.129, 0.6997], ["Sc", 0.6138, 0.9244, 0.676], ["O", 0.2639, 0.7475, 0.5409], ["O", 0.1229, 0.123, 0.9835], ["O", 0.699, 0.521, 0.6398], ["Sc", 0.2219, 0.8223, 0.7465], ["Si", 0.091, 0.9224, 0.6624], ["O", 0.2511, 0.7876, 0.4601], ["O", 0.1354, 0.6393, 0.9903], ["O", 0.3747, 0.3761, 0.4306], ["O", 0.2449, 0.982, 0.5117], ["Sc", 0.5229, 0.6561, 0.9162], ["Sc", 0.3766, 0.8573, 0.4982], ["O", 0.771, 0.3997, 0.5699], ["Si", 0.3507, 0.4015, 0.8244], ["Si", 0.4591, 0.9258, 0.8605], ["Sc", 0.0598, 0.5959, 0.5839], ["O", 0.0872, 0.7767, 0.652], ["O", 0.236, 0.4449, 0.9573], ["O", 0.9785, 0.9906, 0.6375], ["O", 0.2494, 0.2264, 0.901], ["Sc", 0.1279, 0.5887, 0.8081], ["O", 0.9036, 0.2281, 0.767], ["Si", 0.8806, 0.5869, 0.9127], ["Si", 0.6051, 0.4044, 0.8626], ["O", 0.2287, 0.4593, 0.8484]]}, "definitions": "The barrier for holes is the channel's valence edge less the insulator's, and that for electrons is the insulator's conduction edge less the channel's. By our own rule, the glass's valence edge passes over one filled level for every 20 anions, which in oxides usually puts it 0.2 to 0.7 eV under the highest, and with nitrogen can put it further. Its conduction edge passes over up to as many empty levels that are spread over fewer than ten atoms.", "run_times": ["r²SCAN and HSE06 on the channel's crystal in our DFT code (8 atoms): 26 s on 16 vCPUs (Intel Xeon).", "melt, quench and vibrations of the glass with PET-MAD, 6 runs (106 atoms): 912 to 1,011 s each on 4 vCPUs (Intel Xeon).", "r²SCAN relaxation of the glass in our DFT code, 6 runs (106 atoms): 208 to 504 s each on 16 vCPUs (AMD EPYC, Intel Xeon).", "levels of the glass in our DFT code, once with HSE06 and twice with dielectric-dependent PBE0, 6 runs (106 atoms): 251 to 939 s each on 16 vCPUs (AMD EPYC, Intel Xeon).", "melt and quench of the insulator on the channel with PET-MAD, 10 runs (226 atoms): 924 to 1,342 s each on 16 vCPUs (AMD EPYC).", "r²SCAN relaxation of the stack in our DFT code, 10 runs (226 atoms): 119 to 184 s each on 16 vCPUs (AMD EPYC, Intel Xeon)."]}